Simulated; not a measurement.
{"formula": "V2O5", "space_group": "Pnma", "property": "electronic permittivity and Born charges", "method": {"name": "HSE06 perturbation theory, with the ions held, on the structure from r²SCAN+rVV10", "program": "dft", "known_error": "In our tests of HSE06 on 19 crystals without moments, the electronic permittivity was typically 2% from the measured one, and at worst 35% too low."}, "notes": ["The indices and the reflectance, at normal incidence, hold well below the gap and above the vibrations, and the polarisability is by Clausius and Mossotti's relation. A single permittivity is a mean over directions, and the single index and the reflectance follow from the mean electronic permittivity. The principal indices are listed lowest first, and the birefringence is their spread.", "Tensors have x along a and y in the plane of a and b, and a Born tensor is that of the atom at its site's listed position, with a row for each direction of the field. An element's sites are numbered in the structure's order.", "The structure's stability wasn't tested in HSE06.", "The remaining notes are on the crystal's structure and ground state.", "A crystal with this formula and space group has been made, but this one began from another, predicted structure, and needn't have the same arrangement of atoms.", "In our tests on thirteen oxides of pentavalent V, the gap in r²SCAN was from 13% narrower than the measured one to 30% wider, and more often wider."], "caution": "The crystal's structure or ground state is in some doubt; see the notes after the results.", "structure": {"cell": {"a": 9.038, "b": 5.846, "c": 7.62}, "sites": [["V", "4c", 0.079, 0.25, 0.1822], ["V", "4c", 0.3211, 0.25, 0.8452], ["O", "4c", 0.192, 0.25, 0.7076], ["O", "4c", 0.2435, 0.25, 1.0592], ["O", "4c", 0.4378, 0.25, 0.4423], ["O", "8d", 0.0757, 0.4958, 0.316]], "relaxed_in": "r²SCAN+rVV10", "starting_structure": "a calculated one from the Materials Project"}, "values": {"electronic_permittivity": 3.7, "refractive_index": 1.92, "principal_refractive_indices": [1.797, 1.893, 2.072], "birefringence": 0.275, "reflectance_below_the_gap": 0.1, "electronic_polarisability_Å3_per_formula_unit": 11.4, "electronic_permittivity_tensor": [[3.23, 0, 0], [0, 4.29, 0], [0, 0, 3.58]], "born_charges_e": [{"site": "V1", "mean": 4.67, "tensor": [[3.78, 0, 0.65], [0, 5.85, 0], [-1.46, 0, 4.39]]}, {"site": "V2", "mean": 4.58, "tensor": [[3.5, 0, -1.03], [0, 5.79, 0], [-1.46, 0, 4.46]]}, {"site": "O1", "mean": -0.82, "tensor": [[-1.09, 0, -0.4], [0, -0.46, 0], [-0.42, 0, -0.92]]}, {"site": "O2", "mean": -2.25, "tensor": [[-2.23, 0, 1.73], [0, -0.64, 0], [2.74, 0, -3.89]]}, {"site": "O3", "mean": -1.14, "tensor": [[-1.82, 0, 1.1], [0, -0.61, 0], [0.5, 0, -0.99]]}, {"site": "O4", "mean": -2.52, "tensor": [[-1.07, -0.95, -0.35], [-1.39, -4.96, -1.85], [-0.4, -1.77, -1.53]]}]}, "measured": ["Measured on V2O5 (Pmmn): electronic permittivity 4.", "Measured on V2O5 (Pmmn): refractive index 2.42."], "ground_state": {"method": "r²SCAN+rVV10", "program": "dft", "energy_above_hull_meV_per_atom": 55, "magnetic_order": "none"}, "notes_on_the_results": {"notes": ["Light that passes straight through the layers has indices of 1.893 and 2.072, which differ by 0.179.", "The remaining notes are on the crystal's structure and ground state.", "The crystal's relaxation moved far from the starting structure.", "The crystal lies 55 meV per atom above another structure of this formula, one from our own calculations in space group P4/n.", "Another structure of this formula, a measured one (COD 2020756) in space group Pmmn, lies 42 meV per atom below the crystal."]}, "run_times": {"this_property": ["HSE06 single point (28 atoms, 8 k-points): 18 s on 16 vCPUs (AMD EPYC).", "HSE06 DFPT permittivity and Born charges with their ground state (28 atoms, 8 k-points, further k-points of its own for the field's response): 1.7 min on 16 vCPUs (AMD EPYC).", "Together these used 33 vCPU-minutes."]}}